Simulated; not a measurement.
{"film": "amorphous Ga–Zn oxide (Ga:Zn = 5:1)", "defect": "an added H₂ molecule", "series": "H₂ molecules in amorphous Ga–Zn oxide (Ga:Zn = 5:1), from site to site", "method": "Plane-wave PAW DFT in our DFT code, at the one k-point (¼, ¼, ¼) and at the film's own fixed lattice. r²SCAN found the structures, with the middle of a smooth cutoff at 330 eV in the searches and then at 540 eV. HSE06, DD-PBE0 and HISS are single points at those structures, at 510 eV. DD-PBE0 has 1/ε∞ = 0.309 of exact exchange, by the film's calculated ε∞, and HISS is a double range-separated hybrid. An even number of electrons was relaxed without spin, and then tested for a lower magnetic state in r²SCAN, but in the hybrids only at saddles with a narrow gap. \"HSE06, relaxed\" is no single point, but has each structure converged again in HSE06. At each charge DFT relaxed starting structures about the site, and for a full shell that stayed there a learned potential proposed more. The lowest form at the site was taken, which needn't be the lowest in the cell. Where hops were searched, it then settled, step by step, into any lower minimum that it reaches with its electrons kept, either over less than 0.2 eV or, if that minimum is no hop away, by a way no higher than its lowest hop. Values are for the settled form unless they say otherwise. Only intact H₂ was searched, and a split pair may lie lower. Its turning is treated as a harmonic vibration, which is crude in a wide void. A formation energy has the Fermi level at the conduction edge, counts O from ½O₂ and H from ½H₂ at rest, and has Kumagai and Oba's correction for a charge's images. A level (q/q′) is the Fermi level at which those charges tie. Levels are counted from the same method's conduction edge in the perfect cell, with its atoms at rest, so a negative one is in the gap and a positive one in the band. That edge is at Γ, from a 2×2×2 mesh. Electrons that spread over more than a quarter of the atoms are the band's, and give no value. Atoms' shares and charges, lengths and harmonic wavenumbers are r²SCAN's. A free energy adds the ideal gas and three modes for each atom that comes or goes, and no other change in the film's vibrations or edges. To see whether the glass itself had relaxed, each full shell's form was undone, with any missing O put back in the best of up to 25 holes. A form one hop away wasn't, and may include such a gain. It's the end of one of the lowest few hops, and others may end lower. In, Ga and Zn count as bonded to O within 2.65, 2.35 and 2.5 Å, and to H within 2.45, 2.2 and 2.25. A bond to O is broken or made if it passes that by 0.15 Å on both sides. Coordinates are in Å from the O, the vacant site, the H or the middle of two H.", "film's_making": "The film is modelled by 8 cubic, periodic and stoichiometric cells of 174 atoms, with no surface and no hydrogen of their own. A learned potential cooled each from a melt, at 10 K/ps from 1,900 to 700 K, at no pressure. r²SCAN relaxed the cells to zero pressure, though a cube keeps a shear stress of about 1 GPa, and aged them: it put a vacancy (neutral, and +2) or a proton at each O, or a hydride beside each metal atom, relaxed, undid that and relaxed again, and kept any form that was over 0.04 eV lower with no O–O or metal–metal bond. A wider search can still find lower ones. A sputtered or ALD film isn't made so, and its structure may differ.", "known_errors": "At 34 sites r²SCAN's search was repeated with twice the effort and another seed. Of their 60 forms, 49 kept their energy within 0.05 eV. Seven came out lower, by up to 0.4 eV (about 30% of r²SCAN's gap), and four higher, by up to 0.75. Forms in five compositions were relaxed again in cells eight times as large, in r²SCAN at the lower cutoff and with no new search. Some bare vacancies then gave their electrons to the band, and fell by 0.4 to 1.5 eV (30% of r²SCAN's gap or more), so the small cell can hold forms that a film wouldn't. They were all three neutral ones whose filled level lay within 0.3 eV of the conduction edge, three of 13 from there to 0.7, and seven of nine at +1 within 0.6, but none of 13 deeper forms. With electrons kept at the defect, 39 levels moved by 0.05 eV (root mean square; 4% of that gap), and 81 formation energies by 0.06, but 20 others, in which more than five atoms move over 0.5 Å, by 0.18 (15%). At the same structures, 16 r²SCAN levels differed in VASP by 0.04 eV, and 40 formation energies by 0.07 (root mean squares; 3 and 5% of the gap). From each method's conduction edge, 29 levels lay on average 0.57 eV higher in r²SCAN than in the RPA with G₀W₀'s edge, and 0.40 higher in HSE06 (19 and 14% of G₀W₀'s gap). DD-PBE0's and HISS's differed from the RPA's by 2 and 5% of it (root mean squares), though their gaps are 17% wider.", "lab_check": "We found no measured energy of H₂ in such a film, so that is unchecked. In crystalline ZnO, r²SCAN's harmonic H–H stretch was 1.4% under the one that measured lines imply.", "cell": {"atoms": "Ga60 Zn12 O102", "side_Å": 12.83, "film's_density_g/cm³": 5.2}, "site": "cell 5, site 137, an O that was chosen beside its cell's widest void", "cell's_gap_eV": {"r²SCAN": 2.24, "HSE06": 3.39, "DD-PBE0": 4.71, "HISS": 4.43, "HSE06, relaxed": 3.41}, "charges": [{"charge": "0", "starting_structures": "33, of which 2 went to another place or bonding", "hydrogen_is": "H₂", "hydrogen": [{"nearest_O_Å": 2.251, "other_H_Å": 0.744, "Bader_charge_e": 0.01}, {"nearest_O_Å": 2.287, "other_H_Å": 0.744, "Bader_charge_e": -0.02}], "from_the_chosen_site_Å": 2.5, "film's_change": {"furthest_move": "Zn by 0.43 Å", "bonds_broken": "1 Zn–O"}, "atoms_within_3.5_Å_xyz": "H 0.18 -0.32 0.05; H -0.18 0.32 -0.05; O 0.27 -2.22 1.25; O -0.74 2.50 0.35; O -2.25 0.81 -1.43; Ga -0.90 0.36 -2.62; O 2.13 1.84 0.30; Ga 2.05 1.24 -1.50; O 2.52 -0.45 -1.24; O 0.06 0.25 2.84; Zn -1.22 1.61 2.02; O -0.22 -1.40 -2.49; O 0.47 1.59 -2.38; O -2.55 -1.18 0.97; Ga 1.62 -1.71 -2.08; Ga -1.45 -2.68 0.94; Ga 0.82 -1.40 2.79; Ga 0.90 3.27 0.35; Ga -3.45 -0.13 -0.35", "H's_wavenumbers_cm⁻¹": [4356, 569, 477, 440, 382, 368], "formation_energy_eV": {"r²SCAN": 0.17, "HSE06": 0.28, "DD-PBE0": 0.26, "HISS": 0.2, "HSE06, relaxed": 0.29}, "to_add_for_a_free_energy_eV": {"for its H, against 0.05 bar of H₂": {"100 °C": 0.61, "250 °C": 0.83, "400 °C": 1.04}}}], "note_on_the_runs": "A run of rough relaxations has up to four, with the time of all and the steps of the longest.", "run_times": ["rough r²SCAN relaxations of a search, in our DFT code, 11 runs (174 to 176 atoms): 95 to 1,792 s each on 4 vCPUs (AMD EPYC, Intel Xeon).", "relaxations with a learned potential, and not DFT (176 atoms): 7 s on one shared H100.", "r²SCAN relaxation and single point, in our DFT code, 3 runs (174 to 176 atoms): 148 to 771 s each on 8 vCPUs (AMD EPYC, AMD EPYC 9755, Intel Xeon).", "single points in HSE06, DD-PBE0, HISS, with the search for lower states, in our DFT code (176 atoms): 1,557 s on 16 vCPUs (AMD EPYC 9755).", "HSE06 relaxation and single point, in our DFT code (176 atoms): 628 s on 16 vCPUs (Intel Xeon 6975P-C).", "r²SCAN force constants by finite differences, in our DFT code (176 atoms): 590 s on 8 vCPUs (AMD EPYC 9755).", "the molecule H₂ in each method, in our DFT code (2 atoms): 41 s on one H200.", "single points in HSE06, DD-PBE0, HISS, with the search for lower states, in our DFT code (174 atoms): 39 s on one H100.", "HSE06 relaxation and single point, in our DFT code (174 atoms): 24 s on one H100.", "single points in r²SCAN, HSE06, DD-PBE0, HISS, with the search for lower states, in our DFT code (174 atoms): 126 s on one H100.", "single points in HSE06, with the search for lower states, in our DFT code (174 atoms): 47 s on one H100."]}